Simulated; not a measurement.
{"title": "A matched pair for the selective deposition of Al: AlH₃(NMe₃), with BuSH as the inhibitor, on Cu(111) and on SiOCH", "precursor": "AlH₃(NMe₃) [trihydrido(trimethylamine)aluminium]", "inhibitor": "BuSH [butanethiol]", "co-reactant": "H₂ [hydrogen]", "series": ["Selective deposition: each precursor, after BuSH [butanethiol], on two surfaces. The first is bare Cu(111), and the second is methylated amorphous SiO₂ (a model of SiOCH), with 2.8 Si–CH₃ and 1.4 OH per nm²"], "method": "Plane-wave PAW DFT, on periodic slabs. Learned potentials quenched any glass and proposed the poses and paths, and r²SCAN+rVV10 refined the lowest, so it gives the structures, bond lengths and charges. The other functionals' energies are single points on those structures, with hybrids only where the slab has a gap. A lower pose or path may exist, and only a few sorts of first reaction were searched. On a layer those were up to three sorts at what is left of the surface, and one attack on the inhibitor.", "known_errors": "Such calculations failed our test of whether they predict a measured selectivity. A kinetic rule, which we fixed beforehand, turned their energies into a call of growth on one surface, on the other, or with no selectivity. It was right for 22 of 50 published cases (44%), where always saying “no selectivity” is right for 25. Of the 25 selective cases it got 6 and had 3 backwards, and it called 9 of the other 25 selective. Where all the functionals agreed it was right for 19 of 38. On 24 further cases it got 11, as does that same guess. This tests the slabs, the energies and that rule together, and says nothing of any one energy's accuracy. The simpler comparisons of rates that are given here weren't tested themselves, and neither they nor the methods' agreement should be read as a forecast of whether or where a film grows. Each surface is one small, ideal patch, which is taken to stay as it is. A rate is that of the most reactive site that was found, however scarce, so a face with few such sites can seem as reactive as one with many. Steps, grain boundaries, dirt, later reactions, the precursor's decomposition in the gas and the growth of nuclei are left out, so a ratio of first steps' rates isn't a film's selectivity. This method's transition states missed our check against measurements: r²SCAN+rVV10 put 18 of 19, mostly of small molecules on silicon and metals, lower against the gas than experiments do, and was off by 0.38 eV on average (76% of their mean size, or 3.7 decades in a rate at 250 °C), and rev-vdW-DF2 by 0.30 eV (59%). A second check judged r²SCAN+rVV10's mean errors by pass marks that we fixed beforehand. Its measurements are mostly of small molecules, and its desorptions mostly of weakly bound ones, near 200 K. The 55 free-energy barriers to desorption from metals were 22% off, mostly too high, which passes, but is no better than guessing one value for all (rev-vdW-DF2 was 30% off, mostly too low, and misses). Without Au and Ag r²SCAN+rVV10's error is 32%, which would miss. The 31 on bare oxides and graphite were 18% off, which passes (rev-vdW-DF2 was 29% off, and misses). The 20 prefactors of desorption were 1.5 decades off, mostly too high, which only just passes, but is no better than guessing one value for all. The 16 free-energy barriers to a first reaction on metals were 26% off, mostly too low, which misses (rev-vdW-DF2 was 26% off, mostly too low, and misses). The 14 free-energy barriers to a layer's decomposition on metals were 51% off, mostly too high, which misses, and is no better than guessing one value for all (rev-vdW-DF2 was 50% off, and misses). The worst was four times too high, in a perfect layer that left its fragments no free site, and 3 more layers gave no value. The 10 chances that a precursor reacts at a collision were 4.2 decades off, too high in 8, which misses, and is no better than guessing one value for all (rev-vdW-DF2 was 4.0 decades off, too high in 8, and misses). About half of those references are our estimates from the dose that saturates a face, whereas the calculation is for its best site. The 12 chances that H₂ or CH₄ reacts at a collision with a metal were 1.6 decades off, too high in 12, which passes (rev-vdW-DF2 was 1.0 decades off, too high in 10, and passes). The 43 full layers' densities were 27% off, which misses. On metals the outcome was right for 42 of 43 molecules that react on heating, and 18 of 27 that leave whole, which misses. Another 5 of its slowest cases hadn't ended. No rate was checked for a precursor of Mo, Ru or Hf, on a native oxide, or for any precursor on a layer. The SiOCH slab may not be in its lowest form. ", "definitions": "Energies are electronic ones, in eV, with no zero-point term. A binding energy, a top and a reaction energy count from the surface and the molecule apart, and are negative where they lie lower. A reaction's top is its highest saddle, or what stands in for one, and its products may lie higher still. Its barrier is that top above the whole molecule's bound state, as it's given. No barrier was searched between that state and the gas or a path's start, so the desorption barrier is taken as the binding's size. A reaction's values are those of the site where its path was followed, and its product may lie lower at another. A table of the fastest reaction's rates takes each method's own fastest at each temperature. But on a layer each reaction's way in from the gas was followed too, and gives the top where it's the harder step. A layer's loss counts from the intact layer, with any co-reactant apart. It's that of one of the better-held molecules, so a weaker one may go sooner, and the last ones later. A method that has no value for it is given r²SCAN+rVV10's in the fates. Those and the uptakes are a freshly dosed layer's, before any co-reactant. A star marks what is bound to the surface, and ·H a molecule or ligand that has taken up a hydrogen.", "rates": {"about": "Rates are by transition-state theory, from each named method's energies on r²SCAN+rVV10's structures, with a value for each temperature. The spread is the range of the methods' logarithms. rev-vdW-DF2 and optB88-vdW are close kin, so their agreement shows little. Gases are ideal, with their translation, rigid rotation, symmetry number and spin. Calculated vibrations are r²SCAN+rVV10's harmonic ones, of the whole molecule and of the surface's light atoms that it engages. A small imaginary one counts as real, and any under 50 cm⁻¹ is raised to that. Estimated vibrations come from a rule of ours, which turns a gas's rigid motions into soft vibrations and is fitted to calculated ones, so their prefactors are only typical ones. On 919 calculated states, most of them outside that fit, it misses the free energy's thermal part by 12% on average (about 13-fold in a rate at 280 °C), and by far more with bulky ligands, so it's shifted to match a like calculated state where there is one. For a bulky precursor that is bonded or reacting on an insulator's layer, that shift instead comes from fits of ours to how tightly its structure is held, made on about 4,000 calculated states. With each face left out in turn, they miss those states' thermal part by 5% on average (about threefold in a rate at 250 °C). They're less sure in the most crowded states, and at a top that is no saddle. On a conductor's layer the same fits are used, and are less sure, since they were made on insulators. They're corrected there by half of their mean miss on the clean face, for that precursor or else for others. Every site is taken to cover 0.2 nm², to match the calculated one, to ignore its neighbours and to trap each molecule that strikes it while it's empty. Desorption follows from that by detailed balance. “At once” marks a constant over kT/h, about 10¹³ s⁻¹, where this theory fails and no spread is given. A reaction's rate is how fast an unreacted site is converted for good, if that were its only reaction. A product can fall back until its by-product leaves, or until a further step uses it up, which is assumed to take a second. Only the time that a site spends unreacted is counted, so a rate can exceed that step's. A reaction with no barrier, whose product lies below the bound molecule, is taken straight from the gas, with no wait as that molecule, so its rate is an upper limit. A layer's group that leaves as a molecule counts as lost only once it's in the gas. An H atom that splits off an arriving molecule on a metal is assumed not to return. The rate includes the wait for a molecule, so it can't exceed the collisions, and methods that all reach that limit may still differ on the barrier. Tunnelling, other conformers and a weakly bound molecule's free gliding are left out, so the spread isn't the whole error. These are single steps on an ideal face, and not rates of growth.", "celsius": [150, 250, 350], "pressures_Pa": {"precursor": 10, "inhibitor": 100, "co-reactant": 100}}, "surfaces": {"Cu(111)": {"is": "bare Cu(111)", "work_function_eV": {"r²SCAN+rVV10": 4.93}}, "SiOCH": {"is": "methylated amorphous SiO₂ (a model of SiOCH), with 2.8 Si–CH₃ and 1.4 OH per nm²", "note": "This is one patch of 1.5 nm² of one glass, whose sites differ from each other and from other patches'. It has strained small rings, and hollows about 5 Å deep. Its methyls are all on top, where a real low-k film also has them inside, and often pores.", "slab's_band_edges_from_the_vacuum_eV": {"r²SCAN+rVV10": {"highest_filled": -7.73, "lowest_empty": -1.43}, "HSE06-D3(BJ)": {"highest_filled": -8.57, "lowest_empty": -1.24}}}}, "precursor_on_the_clean_surfaces": {"Cu(111)": {"cell": "0.88 nm², 64 atoms before the gas, 4×4 k-points and 510 eV", "whole_molecule": {"held_by": "3 bonds between its Al and the face's Cu and 2 bonds between its H and the face's Cu", "shortest_distances_Å": {"its Al to the face's Cu": 2.46, "its H to the face's Cu": 1.6}, "its_most_stretched_bond": "Al–H, by 11%", "bader_charge_of_the_bound_molecule_e": 0.36, "binding_energy_eV": {"r²SCAN+rVV10": -1.93, "rev-vdW-DF2": -1.48, "optB88-vdW": -1.42, "spread": "0.51 eV (26%)"}, "vibrations": "calculated", "desorption": {"log10_prefactor_per_second_at_250_C": 17.0, "log10_rate_constant_per_second": {"r²SCAN+rVV10": [-5.1, -0.8, 2.0], "rev-vdW-DF2": [0.4, 3.6, 5.7], "optB88-vdW": [1.0, 4.1, 6.2], "spread": [6.1, 4.9, 4.2]}}}, "fastest_reaction_by_r²SCAN+rVV10_at_250_C": {"equation": "AlH₃(NMe₃) → AlH₂(NMe₃)* + H*", "doubts": ["Some of these results are doubtful; see the notes after them."], "sort": "scission of its Al–H bond", "bader_charge_of_the_gas's_atoms_at_its_end_e": 0.43, "reaction_energy_eV": {"r²SCAN+rVV10": -2.16, "rev-vdW-DF2": -1.67, "optB88-vdW": -1.59, "spread": "0.57 eV (26%)"}, "vibrations": "calculated", "notes_on_the_results": {"doubts": ["No barrier was found on the path to its product, so its rate is an upper limit.", "Its reaction energy is that of a lower form of the product, to which no way was calculated."]}}, "other_reactions": [{"equation": "AlH₃(NMe₃) → AlH₃* + NMe₃*", "doubts": ["Some of these results are doubtful; see the notes after them."], "r²SCAN+rVV10": {"reaction_energy_eV": -1.72}, "notes_on_the_results": {"doubts": ["At 250 °C its product mostly falls back.", "Its saddle is very loose, or another motion's.", "Its reaction energy is that of a lower form of the product, to which no way was calculated."]}}]}, "SiOCH": {"cell": "1.45 nm², 109 atoms before the gas, 1×1 k-points and 540 eV", "whole_molecule": {"held_by": "1 dihydrogen bond between its H and the face's H", "shortest_distances_Å": {"its H to the face's H": 1.54}, "bader_charge_of_the_bound_molecule_e": 0.06, "binding_energy_eV": {"r²SCAN+rVV10": -0.78, "rev-vdW-DF2": -0.75, "optB88-vdW": -0.95, "HSE06-D3(BJ)": -0.87, "ωB97M-V": -0.8, "spread": "0.20 eV (26%)"}, "vibrations": "calculated", "desorption": {"log10_prefactor_per_second_at_250_C": 16.5, "log10_rate_constant_per_second": {"r²SCAN+rVV10": [8.6, 10.1, 11.1], "rev-vdW-DF2": [8.9, 10.4, 11.3], "optB88-vdW": [6.5, 8.5, 9.7], "HSE06-D3(BJ)": [7.6, 9.3, 10.4], "ωB97M-V": [8.3, 9.9, 10.9], "spread": [2.4, 1.9, 1.6]}}}, "fastest_reaction_by_r²SCAN+rVV10_at_250_C": {"equation": "O–H* + AlH₃(NMe₃) → O–AlH₂(NMe₃)* + H₂", "sort": "exchange of its H with the face's O–H", "lengths_at_its_top_Å": {"O–H, parting": 1.17, "Al–H, parting": 1.77, "H–H, forming": 1.09, "Al–O, forming": 2.02}, "reaction_energy_with_the_by_product_in_the_gas_eV": {"r²SCAN+rVV10": -1.98, "rev-vdW-DF2": -1.9, "optB88-vdW": -2.11, "HSE06-D3(BJ)": -1.93, "ωB97M-V": -1.97, "spread": "0.21 eV (11%)"}, "desorption_barrier_of_the_by_product_eV": {"r²SCAN+rVV10": 0.04, "rev-vdW-DF2": 0.05, "optB88-vdW": 0.07, "HSE06-D3(BJ)": 0.06, "ωB97M-V": 0.05, "spread": "0.03 eV"}, "vibrations": "calculated", "log10_prefactor_per_second_at_250_C": 11.7}, "other_reactions": [{"equation": "AlH₃(NMe₃) → AlH₃* + NMe₃", "doubts": ["Some of these results are doubtful; see the notes after them."], "r²SCAN+rVV10": {"reaction_energy_with_the_by_product_in_the_gas_eV": 0.44}, "notes_on_the_results": {"doubts": ["Its saddle is very loose, or another motion's."]}}]}}, "inhibitor_on_the_clean_surfaces": {"Cu(111)": {"cell": "0.88 nm², 64 atoms before the gas, 4×4 k-points and 510 eV", "whole_molecule": {"held_by": "1 bond between its S and the face's Cu", "shortest_distances_Å": {"its S to the face's Cu": 2.34}, "bader_charge_of_the_bound_molecule_e": 0.05, "binding_energy_eV": {"r²SCAN+rVV10": -1.14, "rev-vdW-DF2": -0.9, "optB88-vdW": -1.0, "spread": "0.24 eV (21%)"}, "vibrations": "calculated", "desorption": {"log10_prefactor_per_second_at_250_C": 17.3, "log10_rate_constant_per_second": {"r²SCAN+rVV10": [4.6, 7.0, 8.7], "rev-vdW-DF2": [7.4, 9.3, 10.6], "optB88-vdW": [6.3, 8.4, 9.9], "spread": [2.8, 2.3, 1.9]}}}, "fastest_reaction_by_r²SCAN+rVV10_at_250_C": {"equation": "BuSH → SBu* + H*, by S–H scission", "doubts": ["Some of these results are doubtful; see the notes after them."], "sort": "scission of its S–H bond", "lengths_at_its_top_Å": {"S–H, parting": 1.67}, "bader_charge_of_the_gas's_atoms_at_its_end_e": -0.68, "reaction_energy_eV": {"r²SCAN+rVV10": -1.89, "rev-vdW-DF2": -1.42, "optB88-vdW": -1.44, "spread": "0.47 eV (25%)"}, "vibrations": "calculated", "log10_prefactor_per_second_at_250_C": 13.1, "notes_on_the_results": {"doubts": ["Its reaction energy is that of a lower form of the product, to which no way was calculated."]}}, "other_reactions": [{"equation": "BuSH → SH* + C₄H₉*", "doubts": ["Some of these results are doubtful; see the notes after them."], "r²SCAN+rVV10": {"reaction_energy_eV": -1.34}, "notes_on_the_results": {"doubts": ["At 250 °C its product mostly falls back.", "Its reaction energy is that of a lower form of the product, to which no way was calculated."]}}]}, "SiOCH": {"cell": "1.45 nm², 109 atoms before the gas, 1×1 k-points and 540 eV", "whole_molecule": {"held_by": "1 hydrogen bond between its S and the face's H and 1 hydrogen bond between its H and the face's O", "shortest_distances_Å": {"its S to the face's H": 2.22, "its H to the face's O": 2.27}, "bader_charge_of_the_bound_molecule_e": 0.06, "binding_energy_eV": {"r²SCAN+rVV10": -0.76, "rev-vdW-DF2": -0.75, "optB88-vdW": -0.96, "HSE06-D3(BJ)": -0.87, "ωB97M-V": -0.77, "spread": "0.21 eV (28%)"}, "vibrations": "calculated", "desorption": {"log10_prefactor_per_second_at_250_C": 16.9, "log10_rate_constant_per_second": {"r²SCAN+rVV10": [9.3, 10.8, 11.7], "rev-vdW-DF2": [9.4, 10.8, 11.8], "optB88-vdW": [6.8, 8.8, 10.1], "HSE06-D3(BJ)": [7.9, 9.6, 10.8], "ωB97M-V": [9.1, 10.6, 11.6], "spread": [2.6, 2.0, 1.7]}}}, "fastest_reaction_by_r²SCAN+rVV10_at_250_C": {"equation": "OH* + BuSH → SBu* + H₂O", "sort": "condensation of its S–H with the face's O–H group", "lengths_at_its_top_Å": {"S–H, parting": 1.76, "Si–O, parting": 1.8, "H–O, forming": 1.11, "Si–S, forming": 2.4}, "reaction_energy_with_the_by_product_in_the_gas_eV": {"r²SCAN+rVV10": 0.29, "rev-vdW-DF2": 0.25, "optB88-vdW": 0.14, "HSE06-D3(BJ)": 0.13, "ωB97M-V": 0.24, "spread": "0.16 eV (55%)"}, "desorption_barrier_of_the_by_product_eV": {"r²SCAN+rVV10": 0.32, "rev-vdW-DF2": 0.26, "optB88-vdW": 0.31, "HSE06-D3(BJ)": 0.26, "ωB97M-V": 0.28, "spread": "0.06 eV (19%)"}, "vibrations": "calculated and estimated", "log10_prefactor_per_second_at_250_C": 11.5}, "other_reactions": [{"equation": "BuSH → SBu* + H*, by S–H scission, opening one of the face's Si–O bonds", "r²SCAN+rVV10": {"reaction_energy_eV": -0.4}, "notes_on_the_results": {"doubts": ["At 250 °C its product mostly falls back."]}}]}}, "inhibitor_layers": {"Cu(111)": {"form": "a layer of C₄H₉S from BuSH, held by S–Cu bonds (BuSH → C₄H₉S* + ½ H₂)", "molecules_in_the_cell": 9, "molecules_per_nm2": 6.1, "height_Å": 7.9, "bonds_to_the_face": {"S–Cu": {"for_each_molecule": 3.0, "mean_Å": 2.31}}, "share_of_the_face_hidden_from_above": 0.97, "widest_opening_from_above_Å": 0.4, "widest_opening_with_one_missing_Å": 2.2, "energy_of_adding_the_first_eV": {"r²SCAN+rVV10": -1.59, "rev-vdW-DF2": -1.2, "optB88-vdW": -1.23, "spread": "0.39 eV (25%)"}, "loss_by_heat": {"equation": "C₄H₉S* → C₄H₉* + S*", "doubts": ["Some of these results are doubtful; see the notes after them."], "reaction_energy_eV": {"r²SCAN+rVV10": 1.39, "rev-vdW-DF2": 1.29, "optB88-vdW": 1.25, "spread": "0.14 eV (10%)"}, "vibrations": "calculated and estimated", "log10_rate_of_crossing_its_top_per_molecule_per_second": {"r²SCAN+rVV10": [-5.1, -1.6, 0.7], "rev-vdW-DF2": [-3.7, -0.5, 1.7], "optB88-vdW": [-3.4, -0.3, 1.9], "spread": [1.7, 1.3, 1.2]}, "notes_on_the_results": {"doubts": ["By r²SCAN+rVV10 at 250 °C its product mostly falls back, so its rate of crossing is an upper limit on its decomposing by this path.", "In C₄H₉S* → C₄H₉* + S* nothing was followed to the gas. Its products lie where the path ended, which may be far above their lowest places. So the molecule may decompose nearly as fast as it crosses that top."]}}, "loss_by_H₂": {"equation": "C₄H₉S* + H₂ → BuSH + H*", "reaction_energy_with_the_by_product_in_the_gas_eV": {"r²SCAN+rVV10": 1.69, "rev-vdW-DF2": 1.47, "optB88-vdW": 1.7, "spread": "0.23 eV (14%)"}, "the_same_with_the_product_settled_to_a_lower_form_which_the_rates_do_not_use_eV": {"r²SCAN+rVV10": 1.4, "rev-vdW-DF2": 1.22, "optB88-vdW": 1.45, "spread": "0.23 eV (16%)"}, "vibrations": "calculated", "notes_on_the_results": {"doubts": ["This is of H₂'s binding. No bound state of the whole molecule was found."]}}}, "SiOCH": {"no_layer": "No layer was built, since by r²SCAN+rVV10 the whole molecule leaves within a second even at 100 °C, and no reaction that was found would leave a lasting product within an hour at 1 kPa and up to 400 °C."}}, "precursor_on_a_full_layer": {"Cu(111)": {"note": "These take the layer as given, though r²SCAN+rVV10 doesn't show it to stay at 350 °C.", "cell": "1.48 nm², with 234 atoms in the slab and its layer, 2×2 k-points and a cutoff of 510 eV", "whole_molecule": {"held_by": "no bond or hydrogen bond, going by distances", "shortest_distances_Å": {"its H to an inhibitor's H": 2.35}, "height_of_its_Al_above_the_undisturbed_layer's_highest_heavy_atom_Å": 3.7, "bader_charge_of_the_bound_molecule_e": 0.01, "binding_energy_eV": {"r²SCAN+rVV10": -0.25, "rev-vdW-DF2": -0.26, "optB88-vdW": -0.4, "spread": "0.15 eV (60%)"}, "vibrations": "estimated", "desorption": {"log10_rate_constant_per_second": {"r²SCAN+rVV10": ["at once", "at once", "at once"], "rev-vdW-DF2": ["at once", "at once", "at once"], "optB88-vdW": ["at once", "at once", "at once"]}}}, "fastest_reaction_by_r²SCAN+rVV10_at_250_C": {"equation": "AlH₃(NMe₃) → AlH₃* + NMe₃*, where the product has changes beyond this equation (2 H parted from the Al)", "doubts": ["Its way in between the inhibitors wasn't followed all the way from the gas, and may have a higher point.", "Some of these results are doubtful; see the notes after them."], "sort": "scission of its Al–NMe₃ bond", "lengths_at_its_top_Å": {"Al–N, parting": 2.52}, "vibrations": "estimated", "log10_prefactor_per_second_at_250_C": 9.2, "notes_on_the_results": {"doubts": ["Its saddle wasn't followed down to the reactants and the products.", "The search moved inhibitors by up to 1.6 Å across the face, and the energies include that. No barrier to those moves was calculated, so the layer may block more than this shows.", "Other bonds changed too, or an inhibitor was pushed up, and the energies include that."]}}, "other_reactions": [{"equation": "[C₄H₉S]* + AlH₃(NMe₃) → [C₄H₉S]AlH₃* + NMe₃, where the inhibitor's group is in square brackets", "doubts": ["Its way in between the inhibitors wasn't followed all the way from the gas, and may have a higher point."], "r²SCAN+rVV10": {"reaction_energy_with_the_by_product_in_the_gas_eV": 1.8}}]}}, "comparison": {"about": "These are calculated steps on ideal slabs, and no forecast of whether or where a film grows, even where the methods agree. A rule that we built on such steps called 22 of 50 published cases of selective deposition rightly (44%), where always saying “no selectivity” gets 25. What follows comes from the same states as the rates above. The precursor's uptake is how often an empty site gains it for at least a second. Where the bound molecule stays that long, every collision is assumed to count, less any that a calculated saddle before that state turns back. Otherwise it's the collisions times the chance of its likeliest reaction that leaves its central atom there. It has a range where a product can fall back or carry that atom off, or where the whole molecule, if it ignored its neighbours, would fill most sites but leaves within a second, as the further step that uses that state up takes a second or no time. Where r²SCAN+rVV10 has a by-product leave within that second, its calculated exit is the further step, and gives no range. By our own criterion the inhibitor stays where a lone molecule takes the layer's form within 100 s at 100 Pa, and then can't return to the gas within a second. A form that loses an H to a metal, or an acidic one to a bare metallic nitride's N or a metal's adsorbed O (whose hop to the metal is assumed), stays instead unless it's over 0.2 eV uphill in free energy, with that H adsorbed or gone as H₂ at 0.1 Pa, and always where we lack the H's energy. The layer is then taken to be complete, unless heat removes one of its molecules, or takes one over the top of a scission on a metal (other than a β hydrogen's), within a second, which may only thin it, and the precursor then has no rate. Nor has it where a form that wouldn't last crosses such a top, or loses one of two fragments other than H, sooner than it returns to the gas. Otherwise, where no form stays the surface is taken to be clean, though a few molecules may still break there, and where only another form does, whose layer wasn't calculated, the precursor has no rate. A layer is full by our own cut-off on what a further molecule gains, and a missing molecule's site is as it was before the inhibitor came. Further bonds, cross-links and reactions of a molecule's leftover ligands are left out, and only a few sorts of loss were searched. A form that has given off a by-product is assumed not to return, though on a hydroxylated oxide it might, by taking a neighbouring OH's proton.", "the_inhibitor's_fate": {"Cu(111)": {"r²SCAN+rVV10": ["stays", "stays", "may decompose"], "rev-vdW-DF2": ["stays", "stays", "may decompose"], "optB88-vdW": ["stays", "stays", "thins or decomposes"]}, "SiOCH": {"r²SCAN+rVV10": ["reacts too slowly to stay", "reacts too slowly to stay", "reacts too slowly to stay"], "rev-vdW-DF2": ["reacts too slowly to stay", "reacts too slowly to stay", "reacts too slowly to stay"], "optB88-vdW": ["reacts too slowly to stay", "reacts too slowly to stay", "reacts too slowly to stay"], "HSE06-D3(BJ)": ["reacts too slowly to stay", "reacts too slowly to stay", "reacts too slowly to stay"], "ωB97M-V": ["reacts too slowly to stay", "reacts too slowly to stay", "reacts too slowly to stay"]}}, "log10_of_the_precursor's_uptake_on_Cu(111)_over_that_on_SiOCH": {"without the inhibitor": {"r²SCAN+rVV10": [1.4, 2.1, 2.5], "rev-vdW-DF2": [2.8, 3.1], "optB88-vdW": [0.5, 1.2, 1.8]}}, "at_250_C": {"the inhibitor": "By r²SCAN+rVV10, on Cu(111) the inhibitor stays, and on SiOCH it reacts too slowly to stay. On Cu(111) heat breaks up a better-held molecule of the layer in very roughly 10^2 s (C₄H₉S* → C₄H₉* + S*, +1.4 eV), though its fragments lie so high, where its path ended, that they would nearly always rejoin. What that leaves can differ from the calculated gap.", "without the inhibitor": "By r²SCAN+rVV10, on Cu(111) the precursor binds by 1.9 eV and stays, and is assumed to be taken up at every collision, which is an upper limit, as any barrier on its way in is left out. On SiOCH the precursor is taken up by reacting (O–H* + AlH₃(NMe₃) → O–AlH₂(NMe₃)* + H₂), at about 10^2 s⁻¹. Its calculated uptake is at least tenfold faster on Cu(111) by all 3 methods. It's over 1 s⁻¹ on both by all 3 methods."}}}